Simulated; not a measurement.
{"formula": "Li2AgOsCl8", "space_group": "P-1", "property": "effective masses", "method": {"name": "r²SCAN+rVV10 without spin–orbit coupling or phonons, as the bare bands' conductivity masses, averaged over each edge's carriers at 300 K", "program": "The DFT code and BoltzTraP2 26.3.1"}, "notes": ["A carrier's mass is the harmonic mean over directions.", "The distance to the next band is the least at one k-point, among the states within 0.1 eV of the edge.", "Spin–orbit coupling on its heavy atoms can change the masses markedly.", "The moments are held in their order, which a real crystal may have lost at 300 K. Another order, even of nearly the same energy, can halve or double a heavy mass.", "Values are capped at 50 mₑ. A heavier mass is only rough, and the interpolation's noise can make it far too light.", "The remaining notes are on the crystal's structure and ground state.", "Without a U, the gap in r²SCAN+rVV10 of a compound with moments on an open d shell can be several times too narrow.", "The magnetic orders were compared without spin–orbit coupling, which is strong on Os, and can change which is lowest.", "r²SCAN+rVV10 can choose the wrong magnetic order, or give one to a crystal that really has none."], "caution": "Some of these results are doubtful; see the notes after them.", "structure": {"cell": {"a": 6.087, "b": 6.198, "c": 7.961, "alpha": 68.82, "beta": 87.77, "gamma": 74.4}, "sites": [["Li", "2i", 0.451, 0.3219, 0.1838], ["Ag", "1a", 0, 0, 0], ["Os", "1b", 0, 0, 0.5], ["Cl", "2i", 0.0664, 0.2743, 0.2232], ["Cl", "2i", 0.1118, 0.2068, 0.6542], ["Cl", "2i", 0.3695, 0.7651, 0.5241], ["Cl", "2i", 0.3934, 0.7419, 0.0721]], "relaxed_in": "r²SCAN+rVV10", "starting_structure": "a calculated one from the Alexandria database"}, "values": {"electron_mass_mₑ": 7.9, "electron_masses_by_direction_mₑ": {"at 5° from [1−10]": 3.7, "at 7° from [01−1]": 11, "at 15° from [111]": "over 50"}, "electron_density_of_states_mass_mₑ": 8.9, "effective_density_of_conduction_states_at_300_K_per_cm3": 6.7e+20, "distance_to_the_next_conduction_band_of_its_spin_eV": 0.01, "hole_mass_mₑ": 2.3, "hole_masses_by_direction_mₑ": {"at 3° from c": 0.88, "at 4° from the normal to the ac plane": 6.9, "at 3° from a": 27}, "hole_density_of_states_mass_mₑ": 4.6, "effective_density_of_valence_states_at_300_K_per_cm3": 2.4e+20, "distance_to_the_next_valence_band_of_its_spin_eV": 0.41}, "ground_state": {"method": "r²SCAN+rVV10", "program": "dft", "energy_above_hull_meV_per_atom": 42, "magnetic_order": "antiferromagnetic"}, "notes_on_the_results": {"notes": ["Electrons: 3.72 mₑ at 5° from [1−10], 11.0 at 7° from [01−1] and 52 at 15° from [111], with a harmonic mean of 7.91. Their density-of-states mass, with all bands and valleys, is 8.89 mₑ. At the edge's own wavevector, the next band of its spin lies 0.19 eV higher. Among the states within 0.1 eV of the edge, that vertical distance falls to about 0.01 eV.", "The gap of these bands, 0.29 eV, is well under HSE06's, 0.75, so their edges may be other states than the real ones, or have other shapes.", "The magnetic cell is twice as large as the crystal's primitive cell. That folds the bands, so the next band can be the same one, brought from another wavevector."], "on_the_method": {"known_error": "We have no test on magnets or on bands as narrow as its electrons', whose masses depend strongly on the functional, and whose real carriers often hop as small polarons."}}, "run_times": {"this_property": ["r²SCAN+rVV10 single point with band energies, 5 runs (24 atoms, 168 k-points, spin-polarised): from 2.4 min (bands at 289 k-points) to 4.5 min (bands at 320 k-points) on 16 vCPUs (Intel Xeon), summing to 16 min.", "BoltzTraP2, band interpolation and Boltzmann transport (24 atoms, 10 bands, 584 irreducible k-points): 6 s on 4 vCPUs (Intel Xeon).", "Together these used 4.2 vCPU-hours."]}}